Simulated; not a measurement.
{"material": "amorphous Hf₆₆Ta₂₈Ti₆ oxide", "family": "amorphous high-κ oxides", "design": {"base": "Hf", "second": "Ti", "second_percent": 6, "third": "Ta", "third_percent": 28, "fourth": null, "fourth_percent": 0, "nitrogen": 0}, "nominal_atomic_percent": {"Hf": 21.02, "O": 68.15, "Ta": 8.92, "Ti": 1.91}, "method": "The learned potential PET-MAD-S 1.6 cooled 6 melts of about 100 atoms (starting temperature 4300 to 4500 K) at 95 to 300 K/ps, with its pressure corrected to DFT's, to 45% of their starting temperature, and then to 300 K in a few ps. r²SCAN+rVV10 then relaxed each glass's atoms and volume at 0 K. Springs kept the hot anions from pairing. So fast a quench leaves more disorder than a real glass has, and the composition may really crystallise or unmix. VASP then calculated the cells in r²SCAN+rVV10 at one k-point, without spin. A cell counts as relaxed if no force is over 0.15 eV/Å. A learned potential proposes how the ions follow a strain or a field, and directions in which it slides are pinned. That can leave one cell's modulus a fifth too high. The moduli are Voigt's averages, an upper bound. Neighbours are counted within 1.32 times the cation's usual distance to its three nearest anions, and their means are over the cations. The mean bond length averages each kind of bond's median. The formation energy is from the elements' crystals and molecules, whose runs had their own cutoff and k-meshes, with no correction. The electrons' responses are plain r²SCAN's. The spectrum is of independent electrons on a finer mesh, with the empty bands raised by HSE06's shift. Tauc's line is fitted where α is 30,000 to 200,000 per cm, and no gap is given where it ends well below the cells' lowest transitions. The index is at 633 nm, from ε∞ in a finite field, with that spectrum's dispersion.", "check_against_measurements": {"summary": "Against measurements on dense films and bulk glasses of oxides and oxynitrides, this method's mean error, and its root-mean-square error in a change, were: density 1% low and 5% (45 cases); Young's modulus 18% low and 21% (29 cases); index 1% high and 3% (34 cases); dielectric constant κ 3% low and 37% (76 cases); Tauc gap 13% low and 23% (31 cases, and 1 with no value). Over amorphous materials of all sorts, they were 1% high and 2% for 50 bond lengths, and 1% high and 13% for 53 coordination numbers. No formation energy or thermal conductivity was compared.", "properties": {"density": {"bar": "met", "least_change_taken_as_resolved": "12%"}, "Young's modulus": {"bar": "missed, with an error in a change of 21% (23% among films), against a bar of 11% and 64% for predicting no change", "least_change_taken_as_resolved": "26%"}, "refractive index": {"bar": "missed, with an error in a change of 4.1% among films, against a bar of 3.5% and 19% for predicting no change", "least_change_taken_as_resolved": "7%"}, "dielectric constant κ": {"bar": "missed, with an error in a change of 37% (45% among films), against a bar of 15% and 90% for predicting no change", "least_change_taken_as_resolved": "57%"}, "Tauc gap": {"bar": "missed, with an error in a change of 23%, against a bar of 9% and 39% for predicting no change", "least_change_taken_as_resolved": "26%"}, "mean bond length": {"bar": "missed, with an error in a change of 2.7% among films, against a bar of 2% and 22% for predicting no change", "least_change_taken_as_resolved": "4%"}, "mean coordination number": {"bar": "missed, with an error in a change of 13% (15% among films), against a bar of 10% and 69% for predicting no change", "least_change_taken_as_resolved": "17%"}}}, "density_g_per_cm3": {"mean": 8.533, "standard_error": 0.138, "cells": 6}, "youngs_modulus_gpa": {"mean": 136.206, "standard_error": 7.111, "cells": 6}, "refractive_index": {"mean": 2.105, "standard_error": 0.015, "cells": 4}, "static_dielectric_constant": {"mean": 18.738, "standard_error": 0.897, "cells": 4}, "tauc_gap_ev": {"mean": 4.643, "standard_error": 0.086, "cells": 4}, "mean_coordination": {"mean": 6.162, "standard_error": 0.064, "cells": 6}, "mean_bond_length_angstrom": {"mean": 2.064, "standard_error": 0.004, "cells": 6}, "formation_energy_ev_per_atom": {"mean": -3.484, "standard_error": 0.008, "cells": 6}, "reuss_lower_bound_on_youngs_modulus_gpa": 129.524, "neighbours": {"Hf": {"O": {"number": 6.429, "median_distance_angstrom": 2.109}}, "O": {"Hf": {"number": 1.98, "median_distance_angstrom": 2.109}, "Ta": {"number": 0.753, "median_distance_angstrom": 1.967}, "Ti": {"number": 0.144, "median_distance_angstrom": 1.954}}, "Ta": {"O": {"number": 5.704, "median_distance_angstrom": 1.967}}, "Ti": {"O": {"number": 5.364, "median_distance_angstrom": 1.954}}}, "spectrum": {"note": "Near and below the gap it includes the defect states that so fast a quench leaves.", "photon_energy_ev": [3.6, 4.1, 4.6, 5.1, 5.6, 6.1, 6.6, 7.1, 7.6], "epsilon_2": [0.0, 0.0, 0.028, 0.273, 0.979, 1.989, 3.21, 4.258, 4.982]}, "notes_on_the_results": {"remarks": ["1 of the 6 melts showed Bragg peaks at first, and ended amorphous only when cooled again, faster.", "HSE06's highest filled and lowest empty levels at Γ, which may be a defect's, lie 4.65, 4.37, 4.77, 4.52 eV apart in the cells. It puts the six levels on each side of the gap 1.17 eV further apart, on average, than r²SCAN does.", "Tauc's line is fitted to the cells' mean r²SCAN spectrum of independent electrons, raised by that much, where α is 30,000 to 200,000 cm⁻¹. α first reaches 10,000 cm⁻¹ at 4.85 eV and 100,000 cm⁻¹ at 5.60 eV.", "The cells' own indices are 2.081, 2.122, 2.140, 2.077, and those cells' mean density is 8.565 g/cm³."]}, "run_times": ["melt and quench on the learned potential PET-MAD-S 1.6 (with VASP's single points, to correct its pressure), 6 runs (97 to 104 atoms): 7,243 to 13,812 s each on 4 vCPUs (AMD EPYC).", "r²SCAN+rVV10 relaxation in VASP, 6 runs (97 to 104 atoms): 381 to 7,784 s each on 16 vCPUs (AMD EPYC, Intel Xeon).", "r²SCAN response to a field in VASP, 4 runs (97 to 104 atoms): 888 to 3,550 s each on 16 vCPUs (AMD EPYC, Intel Xeon).", "r²SCAN+rVV10 force constants in VASP, 4 runs (97 to 104 atoms): 687 to 1,186 s each on 16 vCPUs (AMD EPYC, Intel Xeon).", "r²SCAN+rVV10 elastic constants in VASP, 6 runs (97 to 104 atoms): 1,198 to 3,466 s each on 16 vCPUs (AMD EPYC, Intel Xeon).", "HSE06 levels in VASP, 4 runs (97 to 104 atoms): 235 to 416 s each on 16 vCPUs (AMD EPYC, Intel Xeon).", "r²SCAN optical spectrum in VASP, 4 runs (97 to 104 atoms): 751 to 966 s each on 16 vCPUs (AMD EPYC)."]}